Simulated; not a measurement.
{"formula": "Sr3CaO4", "space_group": "Cmmm", "property": "point defect", "of": {"defect": "interstitial Sr"}, "method": {"name": "r²SCAN supercell at one k-point, searched from several starting structures in PBEsol, corrected for its size, and set against HSE06's band edges", "program": "VASP 6.6.1, with our DFT code for the band edges and the permittivity, and pydefect 0.10.1 for the correction"}, "notes": ["Charges from +2 to 0 were calculated, in a supercell of 48 atoms whose images lie 9.5 Å apart. There, at one mean-value k-point, away from Γ, VASP relaxed seven defect structures with PBEsol, and then, with r²SCAN, the best at each charge that the defect held. A relaxation stops, often at its first step in the second functional, once it is predicted to gain under 4 meV more in the first or 8 meV in the second, and that gain is counted. One that runs out of steps may have up to 50 meV left. The size correction (after Kumagai and Oba) uses a static permittivity of 17.9 to 18.6 by axis.", "Only its likeliest places were calculated, so a lower one may have been missed. Only the nearest neighbours are listed, so longer bonds may be left out. HSE06 often makes so wide a gap too narrow, by a few tenths of an eV or, in the widest, by over 2 eV, so levels may lie further from one edge or both than is given, and one just inside the true gap may be missed. The edges' error also passes into the formation energies of charged states, and of those with a shallow or localised carrier.", "The remaining notes are on the crystal's structure and ground state.", "The gap in r²SCAN is typically 20 to 30% too narrow, by our tests."], "caution": "Some of these results are doubtful; see the notes after them.", "structure": {"cell": {"a": 7.181, "b": 10.146, "c": 3.587}, "sites": [["Sr", "2a", 0, 0, 0], ["Sr", "4f", 0.25, 0.25, 0.5], ["Ca", "2b", 0.5, 0, 0], ["O", "4h", 0.2589, 0, 0.5], ["O", "4i", 0, 0.2551, 0]], "relaxed_in": "r²SCAN", "starting_structure": "a calculated one from the Alexandria database"}, "values": {"host_band_gap_eV": 4.81, "stable_charges": [2, 1], "further_charges_may_be_stable": true, "transition_levels": [{"charges": "+2/+1", "above_valence_band_eV": null, "below_conduction_band_eV": null}], "formation_energy_with_fermi_level_at_valence_band_top_eV": {"+2": -1.77, "+1": null}, "formation_energy_with_fermi_level_in_mid_gap_eV": 3.04, "growth_for_these_energies": {"favours_the_defect": "most", "chemical_potentials_from_elements_at_0_K_eV": {"Sr": 0.0}, "in_equilibrium_with": ["the phases into which the crystal would decompose, in its place", "elemental Sr"]}, "opposite_growth": {"chemical_potentials_from_elements_at_0_K_eV": {"Sr": -4.85}, "in_equilibrium_with": ["the phases into which the crystal would decompose, in its place", "O₂ gas at 1000 K and 1 bar", "solid SrO from the Materials Project"], "adds_to_formation_energy_eV": 4.85}}, "ground_state": {"method": "r²SCAN", "program": "our DFT code", "energy_above_hull_meV_per_atom": 27, "magnetic_order": "none"}, "notes_on_the_results": {"notes": ["Aligned by the mean electrostatic potential, HSE06's valence-band top lies 0.75 eV below r²SCAN's, and its conduction-band bottom 0.32 eV above r²SCAN's, whose gap is 3.74 eV with the supercell's settings. Unless it is said below, a deep level stays put while those edges move, so its depth changes by that edge's shift.", "The level (+2/+1) isn't settled: at a charge of +1, the search for a trapped electron found only one that has at most a quarter of its orbital on any one atom, and whose depth this method can't give. Such a carrier can still be a small polaron that one atom shares with its neighbours. By r²SCAN or r²SCAN+rVV10, with the self-interaction taken out, most that we examined had over two thirds of their orbital on seven atoms. It isn't known whether the defect can turn negative.", "At a charge of +2, it has 4 O at 2.25 to 2.29 Å and 2 Ca at 2.72 Å.", "At a charge of 0 it or the atoms near it can rearrange, but the best such structure that was found misses being stable by 0.30 eV where it comes nearest: it has 4 O at 2.32 to 2.35 Å and 4 Sr at 2.66 to 2.74 Å.", "These energies put the crystal 27 meV per atom above its competing phases of other formulas, which is within the functional's error, so it is taken as level with them, which narrows the chemical potentials' range or fixes them.", "These further numbers aren't settled. A state at a charge of +1 isn't counted, since a carrier might trap itself more deeply. If it is counted, then by r²SCAN's own states, at +2, +1 and 0, the metastable (+1/0) lies 0.20 eV below the conduction-band bottom, and (+2/+1) lies 0.39 eV inside the conduction band. At a charge of +1 the search for a trapped electron found one that is bound by 0.60 eV, but only 22% of it lies on its leading atom. The distortion that traps the electron costs 0.93 eV, so that its light would peak at 3.29 eV.", "Whether a charge more negative than +1 is stable isn't known, since that turns on an energy that this method can't give.", "These numbers aren't settled, and are only for information. With the Fermi level at the valence-band top, the formation energy came out at 2.96 eV or less at a charge of +1 and 7.75 eV or less at 0. A bound isn't a run's energy, but that of the next charge with a weakly bound carrier added.", "O₂ is taken as no richer than at 1000 K and 1 bar, and all else is at 0 K. With the Fermi level less than 0.88 eV above the valence-band top its energy is below zero, so it would form until it had pushed the Fermi level back."], "on_the_method": {"known_error": "This sort of defect wasn't checked systematically, but donors' levels deeper than 0.1 eV were 0.4 eV from measured ones on average, and anion vacancies' 0.6 eV; formation energies were 0.5 eV off for Schottky and Frenkel pairs, nearly all in halides, and a like calculation of neutral oxygen vacancies was 0.8 eV off."}}, "run_times": {"this_property": ["Our DFT code, r²SCAN single point (8 atoms, 80 k-points): 5 s on 4 vCPUs (AMD EPYC).", "Our DFT code, HSE06 single point with band energies, 2 runs (8 atoms, 54 k-points, bands at 1 k-point): 17 to 18 s each on 16 vCPUs (AMD EPYC).", "Our DFT code, r²SCAN single point with band energies (8 atoms, 128 k-points, bands at 4 k-points): 6 s on 4 vCPUs (AMD EPYC).", "Our DFT code, r²SCAN DFPT Γ-point phonons, permittivity and Born charges with their ground state (8 atoms, 80 k-points, further k-points of its own for the field's response): 9 s on 16 vCPUs (AMD EPYC).", "pydefect, finite-size charge corrections, 10 runs: 2 to 3 s each on 4 vCPUs, summing to 22 s.", "Its runs, timed or not, include those on the perfect crystal, and any on an element, but not those behind its hull of competing phases."]}}